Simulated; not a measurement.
{"formula": "Rh2Al9", "space_group": "P2_1/c", "property": "electric field gradients and quadrupole couplings", "method": {"name": "r²SCAN", "program": "dft", "known_error": "In our tests on 74 crystals, 83 quadrupole couplings of various elements lay typically 10% from the measured ones, and within 25% four times in five, though small ones can be far off."}, "notes": ["The gradients are for atoms at rest. Vzz is the tensor's principal value of largest size. A coupling is the size of eQVzz/h, for the isotope's tabulated quadrupole moment Q (Stone, IAEA, INDC(NDS)-0833, 2021). A site's number counts its element's sites in the structure's order."], "caution": "Some of these results are doubtful; see the notes after them.", "values": {"sites": {"Rh": {"Vzz_1e21_V_per_m2": 1.94, "asymmetry": 0.72}, "Al1": {"Vzz_1e21_V_per_m2": -5.19, "asymmetry": 0.38, "Vzz_axis": "towards a neighbouring Rh", "isotope": "27Al", "quadrupole_coupling_size_MHz": 18.4, "highest_NQR_line_MHz": 5.38}, "Al2": {"Vzz_1e21_V_per_m2": 3.05, "asymmetry": 0.97, "Vzz_axis": "at 89° to its shortest bond (to Rh)", "isotope": "27Al", "quadrupole_coupling_size_MHz": 10.8, "highest_NQR_line_MHz": 2.87}, "Al3": {"Vzz_1e21_V_per_m2": -3.22, "asymmetry": 0.4, "Vzz_axis": "at 31° to its shortest bond (to Rh)", "isotope": "27Al", "quadrupole_coupling_size_MHz": 11.4, "highest_NQR_line_MHz": 3.33}, "Al4": {"Vzz_1e21_V_per_m2": 1.84, "asymmetry": 0.92, "Vzz_axis": "at 82° to its shortest bond (to Rh)", "isotope": "27Al", "quadrupole_coupling_size_MHz": 6.52, "highest_NQR_line_MHz": 1.75}, "Al5": {"Vzz_1e21_V_per_m2": -3.22, "asymmetry": 0.74, "Vzz_axis": "at 21° to its shortest bond (to Rh)", "isotope": "27Al", "quadrupole_coupling_size_MHz": 11.4, "highest_NQR_line_MHz": 3.15}}}, "structure": {"cell": {"a": 6.322, "b": 6.422, "c": 8.677, "beta": 95.13}, "sites": [["Rh", "4e", 0.2638, 0.1229, 0.8313], ["Al", "2a", 0, 0, 0], ["Al", "4e", 0.0966, 0.7121, 0.2264], ["Al", "4e", 0.2133, 0.1064, 0.5396], ["Al", "4e", 0.3883, 0.6956, 0.4965], ["Al", "4e", 0.4018, 0.0226, 0.2698]], "relaxed_in": "r²SCAN", "starting_structure": "a measured one from the Crystallography Open Database"}, "ground_state": {"method": "r²SCAN", "program": "dft", "energy_above_hull_meV_per_atom": 0, "magnetic_order": "none"}, "notes_on_the_results": {"notes": ["By Löwdin's projections, Al1's p orbital along the axis of Vzz holds 0.82 electrons, and the two across it 0.61 each on average; Al3's p orbital along the axis of Vzz holds 0.80 electrons, and the two across it 0.67 each on average; Al5's p orbital along the axis of Vzz holds 0.78 electrons, and the two across it 0.63 each on average. These counts move charge from anions to cations, so they compare only between sites with like neighbours, and to about 0.03 electron. They can explain a change of tens of percent in a gradient, but no smaller one.", "At Rh, a coarser mesh of k-points may change the gradient by up to a quarter, or by 0.04 × 10²¹ V/m² where it is small.", "Where the asymmetry is near 1, Vzz's sign and axis say little."]}, "run_times": {"this_property": ["r²SCAN single point with electric field gradients, 2 runs (22 atoms): 12 s (280 k-points) and 24 s (540 k-points) on 16 vCPUs (Intel Xeon).", "r²SCAN single point (22 atoms, 280 k-points): 23 s on 16 vCPUs (Intel Xeon).", "Together these used 16 vCPU-minutes."]}}